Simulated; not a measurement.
{"material": "amorphous Si₉₅B₅ oxynitride with 17% N", "family": "silicate glasses and oxynitrides", "design": {"base": "Si", "second": "B", "second_percent": 5, "third": null, "third_percent": 0, "fourth": null, "fourth_percent": 0, "nitrogen": 17}, "nominal_atomic_percent": {"B": 1.77, "N": 10.97, "O": 53.57, "Si": 33.68}, "method": "One cell of this glass, which learned potentials quenched from the melt and DFT then relaxed. One cell's values scatter about the glass's. Springs kept the hot anions from pairing. So fast a quench leaves more disorder than a real glass has, and the composition may really crystallise or unmix. VASP then calculated the cells in r²SCAN+rVV10 at one k-point, without spin. A cell counts as relaxed if no force is over 0.15 eV/Å. A learned potential proposes how the ions follow a strain or a field, and directions in which it slides are pinned. That can leave one cell's modulus a fifth too high. The moduli are Voigt's averages, an upper bound. Neighbours are counted within 1.32 times the cation's usual distance to its three nearest anions, and their means are over the cations. The mean bond length averages each kind of bond's median. The formation energy is from the elements' crystals and molecules, whose runs had their own cutoff and k-meshes, with no correction. The electrons' responses are plain r²SCAN's. The spectrum is of independent electrons on a finer mesh, with the empty bands raised by HSE06's shift. Tauc's line is fitted where α is 30,000 to 200,000 per cm, and no gap is given where it ends well below the cells' lowest transitions. The index is at 633 nm, from ε∞ in a finite field, with that spectrum's dispersion.", "check_against_measurements": {"summary": "Against measurements on dense films and bulk glasses of oxides and oxynitrides, this method's mean error, and its root-mean-square error in a change, were: density 1% low and 5% (45 cases); Young's modulus 18% low and 21% (29 cases); index 1% high and 3% (34 cases); dielectric constant κ 3% low and 37% (76 cases); Tauc gap 13% low and 23% (31 cases, and 1 with no value). Over amorphous materials of all sorts, they were 1% high and 2% for 50 bond lengths, and 1% high and 13% for 53 coordination numbers. No formation energy or thermal conductivity was compared.", "properties": {"density": {"bar": "met", "least_change_taken_as_resolved": "12%"}, "Young's modulus": {"bar": "missed, with an error in a change of 21% (23% among films), against a bar of 11% and 64% for predicting no change", "least_change_taken_as_resolved": "26%"}, "refractive index": {"bar": "missed, with an error in a change of 4.1% among films, against a bar of 3.5% and 19% for predicting no change", "least_change_taken_as_resolved": "7%"}, "dielectric constant κ": {"bar": "missed, with an error in a change of 37% (45% among films), against a bar of 15% and 90% for predicting no change", "least_change_taken_as_resolved": "57%"}, "Tauc gap": {"bar": "missed, with an error in a change of 23%, against a bar of 9% and 39% for predicting no change", "least_change_taken_as_resolved": "26%"}, "mean bond length": {"bar": "missed, with an error in a change of 2.7% among films, against a bar of 2% and 22% for predicting no change", "least_change_taken_as_resolved": "4%"}, "mean coordination number": {"bar": "missed, with an error in a change of 13% (15% among films), against a bar of 10% and 69% for predicting no change", "least_change_taken_as_resolved": "17%"}}}, "atoms_in_the_cell": {"B": 1, "N": 11, "O": 53, "Si": 34}, "density_g_per_cm3": 2.538, "youngs_modulus_gpa": 110.738, "mean_coordination": 3.943, "mean_bond_length_angstrom": 1.643, "formation_energy_ev_per_atom": -2.554, "bulk_modulus_gpa": 74.772, "shear_modulus_gpa": 44.183, "failures": [], "structure_from_the_learned_potential": {"cubic_cell_side_angstrom": 10.897, "positions_angstrom": {"B": [[0.3, 1.895, 2.307]], "N": [[7.2, 1.789, 1.358], [5.274, 10.896, 0.361], [10.416, 10.462, 9.499], [5.508, 0.547, 3.072], [10.835, 2.368, 4.986], [9.817, 2.497, 2.491], [2.944, 7.094, 1.662], [0.473, 7.025, 1.459], [5.404, 10.43, 5.599], [7.716, 10.71, 7.38], [3.149, 10.509, 4.478]], "O": [[3.183, 9.968, 7.104], [4.692, 9.028, 2.331], [7.346, 5.185, 2.894], [3.911, 3.748, 8.355], [5.713, 6.346, 7.256], [6.737, 2.837, 3.769], [5.314, 2.714, 10.426], [1.127, 8.737, 8.544], [10.003, 7.811, 10.08], [7.422, 5.49, 0.038], [3.242, 9.985, 9.7], [9.856, 5.004, 9.498], [8.261, 0.787, 3.687], [4.849, 4.58, 3.839], [1.415, 4.533, 8.431], [1.761, 6.684, 9.88], [8.605, 7.116, 1.528], [0.016, 2.462, 9.408], [8.602, 3.289, 10.725], [8.002, 9.847, 10.186], [2.016, 4.743, 0.661], [3.076, 0.174, 1.918], [3.475, 7.375, 8.162], [5.816, 6.753, 1.698], [4.131, 1.195, 8.512], [10.122, 7.446, 5.299], [3.353, 5.404, 6.51], [7.424, 4.616, 8.433], [0.399, 5.023, 5.26], [1.555, 7.06, 4.19], [4.125, 7.925, 5.712], [2.794, 2.516, 10.413], [9.566, 0.963, 0.495], [2.037, 3.184, 6.374], [1.405, 9.218, 2.844], [9.585, 8.599, 7.584], [6.864, 4.733, 5.593], [1.193, 6.829, 6.969], [7.73, 8.724, 5.579], [7.04, 1.159, 9.565], [5.778, 9.711, 8.897], [10.038, 3.727, 7.31], [8.292, 6.485, 6.879], [8.523, 2.393, 5.525], [3.66, 3.071, 1.99], [2.188, 3.788, 3.87], [1.617, 0.751, 8.325], [9.829, 9.372, 1.154], [10.159, 1.113, 7.336], [1.081, 2.461, 1.379], [0.793, 0.812, 3.037], [4.13, 2.176, 4.6], [4.723, 8.189, 10.783]], "Si": [[4.535, 7.692, 1.417], [8.819, 2.26, 1.049], [1.807, 6.336, 0.554], [10.819, 3.942, 8.718], [4.765, 9.665, 10.144], [6.199, 1.43, 0.015], [9.397, 10.38, 10.851], [7.306, 6.135, 1.54], [9.941, 7.77, 0.842], [6.944, 10.02, 6.181], [6.47, 4.4, 4.043], [4.062, 2.541, 9.419], [3.012, 0.007, 8.394], [6.922, 1.436, 2.976], [4.644, 10.599, 1.894], [7.194, 10.569, 8.92], [2.053, 10.655, 3.118], [2.679, 4.224, 7.427], [10.462, 8.871, 8.902], [4.577, 0.618, 4.485], [4.209, 6.747, 6.867], [1.596, 7.632, 2.659], [2.421, 3.205, 0.92], [8.279, 4.626, 9.86], [0.618, 6.609, 5.449], [9.342, 2.03, 4.095], [8.93, 7.846, 6.325], [0.082, 0.969, 8.722], [1.121, 3.579, 5.072], [9.873, 2.395, 6.427], [7.067, 5.465, 7.053], [1.881, 7.337, 8.393], [3.739, 3.413, 3.585], [3.889, 9.542, 5.735]]}}, "structure_relaxed_by_dft": {"cubic_cell_side_angstrom": 10.878, "positions_angstrom": {"B": [[0.28, 1.893, 2.313]], "N": [[7.189, 1.774, 1.357], [5.266, 10.869, 0.357], [10.421, 10.446, 9.503], [5.48, 0.556, 3.066], [10.793, 2.366, 4.991], [9.778, 2.495, 2.504], [2.945, 7.062, 1.663], [0.477, 7.009, 1.455], [5.394, 10.419, 5.58], [7.707, 10.695, 7.353], [3.137, 10.498, 4.471]], "O": [[3.192, 9.931, 7.091], [4.664, 9.014, 2.334], [7.35, 5.18, 2.896], [3.909, 3.75, 8.343], [5.716, 6.342, 7.228], [6.745, 2.832, 3.756], [5.312, 2.719, 10.406], [1.137, 8.733, 8.507], [10.0, 7.804, 10.066], [7.413, 5.483, 0.045], [3.232, 9.966, 9.679], [9.847, 5.009, 9.506], [8.235, 0.765, 3.706], [4.845, 4.58, 3.826], [1.417, 4.547, 8.413], [1.764, 6.685, 9.863], [8.598, 7.107, 1.533], [0.038, 2.466, 9.407], [8.578, 3.273, 10.693], [7.998, 9.832, 10.166], [2.003, 4.722, 0.632], [3.051, 0.18, 1.916], [3.479, 7.355, 8.14], [5.815, 6.748, 1.707], [4.133, 1.192, 8.484], [10.114, 7.443, 5.274], [3.353, 5.389, 6.479], [7.418, 4.608, 8.417], [0.377, 5.007, 5.255], [1.575, 7.035, 4.19], [4.13, 7.906, 5.681], [2.786, 2.485, 10.388], [9.558, 0.968, 0.505], [2.025, 3.169, 6.374], [1.399, 9.19, 2.844], [9.572, 8.59, 7.569], [6.862, 4.719, 5.584], [1.196, 6.812, 6.952], [7.724, 8.707, 5.547], [7.032, 1.158, 9.541], [5.777, 9.682, 8.872], [10.01, 3.728, 7.317], [8.294, 6.474, 6.863], [8.48, 2.389, 5.538], [3.639, 3.065, 1.984], [2.176, 3.797, 3.872], [1.612, 0.747, 8.272], [9.811, 9.36, 1.17], [10.113, 1.115, 7.346], [1.06, 2.456, 1.381], [0.77, 0.81, 3.046], [4.117, 2.189, 4.598], [4.711, 8.166, 10.767]], "Si": [[4.525, 7.674, 1.423], [8.8, 2.263, 1.051], [1.807, 6.318, 0.551], [10.809, 3.947, 8.718], [4.76, 9.638, 10.118], [6.19, 1.425, 0.011], [9.388, 10.366, 10.842], [7.3, 6.13, 1.545], [9.932, 7.759, 0.847], [6.946, 10.017, 6.142], [6.466, 4.392, 4.037], [4.059, 2.535, 9.398], [3.008, 0.005, 8.369], [6.904, 1.42, 2.973], [4.621, 10.583, 1.889], [7.189, 10.55, 8.891], [2.031, 10.635, 3.118], [2.678, 4.218, 7.41], [10.454, 8.863, 8.883], [4.56, 0.631, 4.484], [4.21, 6.734, 6.839], [1.602, 7.605, 2.658], [2.401, 3.185, 0.908], [8.266, 4.622, 9.844], [0.619, 6.59, 5.436], [9.302, 2.021, 4.108], [8.924, 7.838, 6.306], [0.089, 0.972, 8.715], [1.108, 3.565, 5.071], [9.835, 2.396, 6.435], [7.068, 5.455, 7.036], [1.883, 7.327, 8.374], [3.725, 3.421, 3.575], [3.886, 9.524, 5.713]]}}, "run_times": ["melt and quench on the learned potential PET-MAD-S 1.6 (with VASP's single points, to correct its pressure), 6 runs (96 to 104 atoms): 3,048 to 7,976 s each on 4 vCPUs (AMD EPYC).", "r²SCAN+rVV10 relaxation in VASP, 6 runs (96 to 104 atoms): 260 to 752 s each on 16 vCPUs (AMD EPYC).", "r²SCAN response to a field in VASP, 4 runs (96 to 101 atoms): 819 to 2,122 s each on 16 vCPUs (AMD EPYC, Intel Xeon).", "r²SCAN response to a field in VASP (again, by damped steps, as the Born charges had missed their sum rule), 2 runs (99 to 101 atoms): 866 to 2,193 s each on 16 vCPUs (AMD EPYC, Intel Xeon).", "r²SCAN+rVV10 force constants in VASP, 4 runs (96 to 101 atoms): 251 to 729 s each on 16 vCPUs (AMD EPYC).", "r²SCAN+rVV10 elastic constants in VASP, 6 runs (96 to 104 atoms): 626 to 1,250 s each on 16 vCPUs (AMD EPYC, Intel Xeon).", "HSE06 levels in VASP, 4 runs (96 to 101 atoms): 119 to 196 s each on 16 vCPUs (AMD EPYC, Intel Xeon).", "r²SCAN optical spectrum in VASP, 4 runs (96 to 101 atoms): 358 to 611 s each on 16 vCPUs (AMD EPYC, Intel Xeon)."]}